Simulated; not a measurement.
{"formula": "Zr2Mn4Al3C3", "space_group": "C2/c", "property": "Bader charges", "method": {"name": "r²SCAN, with Bader's analysis of the density", "program": "our DFT code", "known_error": "In our tests on over 100 crystals, our DFT code's and VASP's mean charges of an element differed by 0.01 e in the median, and by about 0.3 e at most, in perchlorates, where our DFT code's match a calculation with all the electrons."}, "notes": ["A Bader charge is not an oxidation state: in a salt it's usually smaller, and in an alloy it also counts how the atoms share the space.", "Our own script averages the atoms' charges, and gives any maximum of the density on a bond between two like atoms of a non-metal or metalloid to those atoms.", "Electrons between the atoms, as in an electride, count as an atom's unless the density has a maximum there.", "The remaining notes are on the crystal's structure and ground state.", "A non-collinear magnetic order, of which none was calculated, may be lower.", "r²SCAN can give a metal moments that are too large, or that the real one lacks, and can choose the wrong order."], "values": {"mean_charges_e": {"Zr": 1.65, "Mn": 0.38, "Al": -0.03, "C": -1.58}, "mean_basin_volumes_Å3": {"Zr": 13.5, "Mn": 11.8, "Al": 15.4, "C": 10.7}}, "structure": {"cell": {"a": 9.081, "b": 5.246, "c": 13.139, "beta": 103.26}, "sites": [["Zr", "8f", 0.0443, 0.0851, 0.8872], ["Mn", "8f", 0.1079, 0.4097, 0.0763], ["Mn", "8f", 0.2251, 0.4151, 0.423], ["Al", "4e", 0, 0.4234, 0.25], ["Al", "8f", 0.2462, 0.1593, 0.2497], ["C", "4c", 0.25, 0.25, 0], ["C", "8f", 0.0876, 0.2566, 0.5009]], "relaxed_in": "r²SCAN", "starting_structure": "a calculated one from the Open Quantum Materials Database"}, "ground_state": {"method": "r²SCAN", "program": "our DFT code", "energy_above_hull_meV_per_atom": 59, "magnetic_order": "antiferromagnetic"}, "run_times": {"this_property": ["Our DFT code, r²SCAN single point with Bader charges (48 atoms, 144 k-points, spin-polarised): 3.6 min on 16 vCPUs (AMD EPYC)."]}}